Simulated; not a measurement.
{"formula": "Cs3ScPu2Se6", "space_group": "C2/m", "property": "relaxed structure and formation energy", "method": {"name": "r²SCAN+rVV10", "program": "dft", "known_error": "On compounds of Pa to Cm in our tests, with or without rVV10, it missed over 50 measured formation enthalpies by 0.07 to 0.08 eV per atom and 147 volumes by 2.2% on average."}, "notes": ["A learned potential took the relaxation's first steps, and DFT finished it. No distortion of lower symmetry was looked for, except any that an order of spins or orbitals brings, so the crystal may be unstable against one.", "The values with spin–orbit coupling rest on a further run, with no atom moved and the spins started along c. All the others leave it out. With Pa to Cm we haven't tested the coupling's effect on the formation energy against measurement, and it can differ much between functionals and between programs.", "The hull is built from a list of measured and predicted phases of these elements, in the same method. Most of those were relaxed by a learned potential and then loosely by DFT, which in a few left the potential's cell as it was.", "In our tests the cohesive energies of 22 transition metals missed by 0.4 eV per atom on average, and a compound carries its elements' errors in proportion.", "In our tests the cohesive energies of Th to Cm missed by up to 1 eV per atom.", "The density takes Pu's mass number as 244.", "A label such as Cs1 counts that element's sites, in the structure's order.", "The formation energy is relative to bcc Cs, hcp Sc (ferromagnetic in r²SCAN+rVV10, unlike the real metal; the moments lower that metal by about 40 meV per Sc atom), distorted δ-Pu (not its usual form, antiferromagnetic in r²SCAN+rVV10, unlike the real metal) and trigonal Se.", "Our list of phases has no other structure of this formula, so none was compared.", "A partly filled 5f shell has several states in r²SCAN, and a calculation can end in one that is up to 0.1 eV per atom above the lowest, with another gap and another ranking of the magnetic orders.", "The moments on plutonium are the spins alone, without the orbital moment, which opposes the spin and is usually as large or larger. The real moments on plutonium, and their order, may be quite different, or they may vanish. With five 5f electrons plutonium's real moment is about 1 μB at most, and with six it is zero, so a larger spin here doesn't mean a larger real moment.", "Plutonium has no stable isotope, so this crystal is radioactive.", "r²SCAN+rVV10 can choose the wrong magnetic order, or give one to a crystal that really has none."], "caution": "Some of these results are doubtful; see the notes after them.", "values": {"formation_energy_eV_per_atom": -1.831, "energy_above_hull_meV_per_atom": 12, "cohesive_energy_eV_per_atom": 4.35, "band_gap_eV": 0.62, "gap_is_direct": true, "least_direct_gap_eV": 0.62, "density_g_per_cm3": 6.07, "volume_Å3_per_atom": 32.05, "magnetic_order": "ferromagnetic", "kind_of_order_is_decided_in_this_method": false, "net_moment_μB_per_formula_unit": 10.0, "formation_energy_with_spin_orbit_eV_per_atom": -1.819, "band_gap_with_spin_orbit_eV": 0.63, "dimensions_of_bonding": 3, "is_polar": false, "nearest_neighbours_Å": {"Sc–Se": 2.77, "Pu–Se": 2.93, "Cs–Se": 3.54}, "neighbours": {"Cs1": "6 Se (4 at 3.54 and 2 at 3.65 Å)", "Cs2": "6 Se (2 at 3.54, 2 at 3.56 and 2 at 3.64 Å)", "Sc": "6 Se (4 at 2.77 and 2 at 2.78 Å) [ScSe₆ octahedron, angles 87 to 93°]", "Pu": "6 Se (2 at 2.93 and 4 at 2.94 Å) [PuSe₆ octahedron, angles 81 to 96°]", "Se1": "1 Sc at 2.78 Å, 2 Pu at 2.94 Å and 3 Cs (2 at 3.56 and 1 at 3.65 Å)", "Se2": "1 Sc at 2.77 Å, 2 Pu at 2.93 and 2.94 Å and 3 Cs (2 at 3.54 and 1 at 3.64 Å)"}, "lowest_mixture_of_other_formulas": [{"formula": "CsPuSe2", "space_group": "P6_3/mmc", "share_of_atoms": 0.667, "formation_energy_eV_per_atom": -1.832, "structure_is_from": "Alexandria"}, {"formula": "CsScSe2", "space_group": "P6_3/mmc", "share_of_atoms": 0.333, "formation_energy_eV_per_atom": -1.867, "structure_is_from": "Alexandria"}], "energy_above_that_mixture_meV_per_atom": 12}, "structure": {"cell": {"a": 7.296, "b": 12.758, "c": 8.622, "beta": 106.57}, "sites": [["Cs", "2a", 0, 0, 0], ["Cs", "4g", 0, 0.3296, 0], ["Sc", "2d", 0, 0.5, 0.5], ["Pu", "4h", 0, 0.1662, 0.5], ["Se", "4i", 0.2451, 0, 0.6859], ["Se", "8j", 0.2189, 0.3421, 0.6835]], "relaxed_in": "r²SCAN+rVV10", "before_relaxation": {"source": "a calculated one from the Alexandria database", "space_group": "C2/m", "cell": {"a": 7.366, "b": 12.758, "c": 8.682, "beta": 106.44}, "sites": [["Cs", "2a", 0, 0, 0], ["Cs", "4g", 0, 0.3312, 0], ["Sc", "2d", 0, 0.5, 0.5], ["Pu", "4h", 0, 0.1665, 0.5], ["Se", "4i", 0.241, 0, 0.6826], ["Se", "8j", 0.2204, 0.3401, 0.6815]]}}, "notes_on_the_results": {"notes": ["Another state ties with parallel spins, which are shown by convention.", "Through its 6 Se, Sc shares edges with 6 Pu. Through its 6 Se, Pu shares edges with 3 Sc and 3 Pu. That count leaves out Cs.", "The magnetic order is undecided, since the lowest states are too close to rank with confidence.", "The gap depends on the order: in r²SCAN+rVV10 and on the same k-points, another state, with opposed spins and no net moment, has a gap that is 0.26 eV wider.", "The band gap is direct, at Γ. Both edges of the gap belong to the majority spin. The conduction bands are as low at the zone-boundary point k = (0, 0, 0.5), to within 0.01 eV. r²SCAN puts the filled 5f levels of plutonium too high and the empty ones too low, so the real gap may be much wider than r²SCAN's. Here k is in the reciprocal axes of the conventional cell.", "Spin–orbit coupling changes the gap by at most a third, and on average narrows the direct gaps by under a third of the least one, so the bands are taken not to be inverted by it."]}, "run_times": {"relaxation_and_ground_state": ["The learned potential PET-OMat, first guess at the structure, which DFT may not use (12 atoms): 10 s on 4 vCPUs (Intel Xeon).", "r²SCAN+rVV10 single point (12 atoms, 30 k-points, spin-polarised): 2.5 min on 4 vCPUs (Intel Xeon).", "r²SCAN+rVV10 single point, 18 runs (spin-polarised): from 18 s (12 atoms, 4×4×4 k-mesh, light settings) to 33 min (48 atoms, 40 k-points) on 16 vCPUs, summing to 66 min.", "r²SCAN+rVV10 single point (24 atoms, 80 k-points, spin-polarised): 31 min on 32 vCPUs (Intel Xeon).", "r²SCAN+rVV10 relaxation, 2 runs (spin-polarised): 3.2 min (12 atoms, 48 k-points, 5 steps) and 12 min (48 atoms, 16 k-points, 4 steps) on 16 vCPUs.", "r²SCAN+rVV10 relaxation (24 atoms, 32 k-points, spin-polarised, 6 steps): 32 min on 32 vCPUs (Intel Xeon).", "r²SCAN+rVV10 relaxation, with its SCF unconverged (24 atoms, 32 k-points, spin-polarised): 4.9 min on 16 vCPUs (Intel Xeon).", "r²SCAN+rVV10 single point with band energies, 3 runs (12 atoms, spin-polarised): from 49 s (160 k-points, bands at 10 k-points) to 3.8 min (160 k-points, bands at 110 k-points) on 16 vCPUs, summing to 5.8 min.", "r²SCAN+rVV10+SOC single point with band energies, 2 runs (12 atoms, 40 k-points): 1.8 min (bands at 15 k-points) and 6.8 min (with a search for the band edges over many further k-points) on 16 vCPUs (AMD EPYC).", "Together these used 61 vCPU-hours."]}}